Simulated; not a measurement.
{"material": "Ru(0001) on LiTaO₃(10−10) (lithium niobate structure)", "family": "metal films on oxides and halides", "design": {"metal": "Ru(0001)", "substrate": "LiTaO3(10-10)"}, "interface": "Ru(0001) on LiTaO₃(10−10) (lithium niobate structure)", "metal_structure": "hcp", "model": "A clean film on a clean face, at 0 K. It is strained to a common cell with at least six of its atoms to a layer, and never to a smaller one or a multiple of that, even where the two lattices match, so it usually meets the face at many different sites. The work of adhesion is the work to part them, or twice the metal's surface energy if that is less. The contact angle follows from it by the Young–Dupré equation.", "method": "r²SCAN+rVV10 with PAW at 450 eV, in the DFT code. The learned potential PET-MAD searched for the face's reconstruction and the film's placing, and DFT relaxed the lowest that it found, with the ceramic's lower half held and the film's outer layers rigid. There is no dipole correction. Each material's crystal and surface energy, and an insulator's band edges, were calculated once beforehand, and aren't among this design's timed runs.", "check_against_measurements": {"summary": "The work of adhesion was compared with published wetting, mostly read at second hand (Harding 1970, Ogino 1973, Li 1992, Gladkikh 2015, and others). Nearly all is of liquid drops, whose works were divided by 0.78, the median ratio of the liquids' measured tensions to the calculated surface energies. On 46 pairs, changes were 0.73 J/m² off, against 0.84 for predicting none, but changes of substrate alone were no better than predicting none, and Fe, Co and Ni on silica came out about 1 J/m² too low. So the least change is supported only for a change of metal. A single contact angle, fitted to all pairs, does better, at 0.60. Pairs that reacted in the laboratory were left out, though some are allowed here, such as Ti on MgO. The angle was not scored, and the height and the barrier are unchecked. Three pairs that were found later, on Y₂O₃ and BaTiO₃, were missed by 0.4 to 0.6 J/m², and leave those figures nearly as they are. Only 16 of the listed crystals were compared, so the rest are unchecked, as are films of Sb, Bi and compounds.", "properties": {"work of adhesion": {"bar": "missed, with an error in a change of 0.73 J/m² where at most 0.45 was allowed, and 73% of signs right where 80% were needed", "least_change_taken_as_resolved": "0.8 J/m²"}}, "failed": {"a work of adhesion's change between two substrates": "an error in a change of 0.68 J/m², against a bar of 0.45 and 0.60 for predicting no change"}}, "known_limit": "The work to part is the strained film's, while the metal's surface energy is the unstrained one. The contact angle, the cap on the work of adhesion and any interface energy therefore mix the two, and may be biased where the strain changes the film's area by over 5%, as it does in this cell. The size of that bias wasn't calculated.", "warnings": ["There is no Hubbard U, and no spin unless the metal is a magnet, so electrons that pass to the oxide's cations are poorly described."], "work_of_adhesion_J_per_m2": 1.42, "work_to_part_J_per_m2": 1.42, "work_to_part_before_sides_relax_J_per_m2": 2.39, "work_to_part_by_PET_MAD_J_per_m2": 0.8, "contact_angle_degrees": 124, "metal_surface_energy_J_per_m2": 3.24, "ceramic_surface_energy_mean_of_both_faces_J_per_m2": 1.66, "first_layer_above_highest_ceramic_atom_angstrom": 2.09, "first_layer_to_nearest_ceramic_atom": {"Ru–O": {"least_angstrom": 2.07, "mean_angstrom": 2.68}, "Ru–Li": {"least_angstrom": 2.71, "mean_angstrom": 3.38}, "Ru–Ta": {"least_angstrom": 2.76, "mean_angstrom": 3.34}}, "in_the_top_angstrom_of_a_cell_of_the_bare_face": "4 O and 2 Li", "area_angstrom2": 70.4, "film_principal_strains": [-0.0174, -0.0511], "angle_as_laid_between_film_shortest_in_plane_bond_and_face_shortest_repeat_degrees": 0.0, "k_mesh": [5, 2, 1], "electron_barrier_with_HSE06_edges_eV": 1.65, "ceramic_HSE06_gap_on_its_mesh_eV": 5.48, "barrier_range_over_the_middle_atoms_eV": 1.13, "barrier_definition": "The bulk's HSE06 conduction edge, lined up on the electrostatic potential at the slab's middle atoms, less the slab's r²SCAN+rVV10 Fermi level. The range is the span of those atoms' line-ups. That span is between single sites of a thin, relaxed slab, and isn't the mean's error. In 173 test designs the innermost atoms alone moved the mean by at most about 0.25 eV.", "bulk_HSE06_and_r2SCAN_edges_seconds_on_16_CPUs": 25, "crystals": ["LiTaO₃ is indexed in R3c, with a = 5.116 Å, c = 13.763 Å, as DFT relaxed it. It started from the Crystallography Open Database's entry 2101846, which PET-MAD relaxed first."], "structure_relaxed_by_PET_MAD": {"cell_angstrom": [[-1.782, 4.795, 0.0], [-12.901, -4.795, 0.0], [0.0, 0.0, 28.045]], "elements": ["O", "O", "O", "O", "Li", "Li", "Ta", "Ta", "O", "O", "O", "O", "O", "O", "Li", "Li", "Ta", "Ta", "O", "O", "O", "O", "O", "O", "Li", "Li", "Ta", "Ta", "O", "O", "O", "O", "O", "O", "Li", "Li", "Ta", "Ta", "O", "O", "O", "O", "O", "O", "Li", "Li", "Ta", "Ta", "O", "O", "O", "O", "O", "O", "Li", "Li", "Ta", "Ta", "O", "O", "Ru", "Ru", "Ru", "Ru", "Ru", "Ru", "Ru", "Ru", "Ru", "Ru", "Ru", "Ru", "Ru", "Ru", "Ru", "Ru", "Ru", "Ru", "Ru", "Ru", "Ru", "Ru", "Ru", "Ru", "Ru", "Ru", "Ru", "Ru", "Ru", "Ru", "Ru", "Ru", "Ru", "Ru", "Ru", "Ru", "Ru", "Ru", "Ru", "Ru", "Ru", "Ru", "Ru", "Ru", "Ru", "Ru", "Ru", "Ru"], "positions_angstrom": [[-14.288, -0.324, 5.5], [-6.363, -1.895, 5.5], [-5.072, 1.772, 6.428], [-10.917, -2.257, 6.429], [-4.537, -1.643, 6.149], [-12.741, 0.679, 6.149], [-8.908, 1.935, 6.781], [-0.813, -0.092, 6.781], [-9.426, 0.166, 6.499], [-2.361, 0.91, 6.499], [-8.408, -1.944, 7.792], [-2.968, 3.173, 7.793], [-12.737, -3.861, 8.012], [-7.499, 1.798, 8.012], [-1.18, 2.362, 8.211], [-7.583, -0.162, 8.21], [-3.961, 1.321, 7.727], [-10.369, -1.19, 7.727], [-4.291, -0.567, 7.999], [-11.852, 0.025, 8.0], [-5.011, 1.967, 9.244], [-10.742, -2.364, 9.244], [-9.138, 0.026, 9.415], [-2.234, 1.204, 9.415], [-8.635, -3.21, 9.463], [-2.185, -0.812, 9.463], [-13.212, 0.546, 9.463], [-4.98, -1.851, 9.463], [-13.529, -1.327, 9.662], [-6.443, -0.639, 9.662], [-12.711, -3.647, 10.79], [-7.339, 1.651, 10.792], [-3.992, -0.821, 10.842], [-11.791, 0.413, 10.843], [-5.112, 0.798, 10.736], [-11.582, -1.541, 10.732], [-8.055, -0.25, 10.878], [-1.596, 2.124, 10.878], [-8.369, -2.144, 11.141], [-3.075, 3.346, 11.134], [-9.315, 0.302, 12.248], [-2.183, 0.879, 12.248], [-13.645, -1.566, 12.525], [-6.685, -0.529, 12.522], [-1.822, 4.82, 12.512], [-6.47, -2.434, 12.509], [-4.536, 3.792, 12.482], [-9.191, -3.434, 12.483], [-4.978, 1.81, 12.44], [-10.819, -2.222, 12.438], [-4.173, -0.628, 13.78], [-11.808, 0.152, 13.78], [-8.467, -2.442, 13.904], [-3.34, 3.507, 13.903], [-8.382, -0.529, 13.723], [-2.022, 2.119, 13.722], [-12.165, -1.861, 13.68], [-5.763, 0.66, 13.682], [-12.825, -3.621, 14.008], [-7.415, 1.558, 14.005], [-13.646, -1.639, 16.179], [-14.527, 0.776, 16.04], [-16.209, -1.264, 15.998], [-17.919, -3.26, 16.167], [-17.136, 1.134, 16.197], [-18.824, -0.836, 16.004], [-20.508, -2.881, 16.036], [-22.25, -4.86, 16.197], [-21.418, -0.479, 16.178], [-23.115, -2.435, 15.999], [-24.816, -4.469, 16.001], [-25.713, -2.044, 16.167], [-13.33, -0.163, 18.195], [-14.229, 2.207, 18.227], [-15.911, 0.204, 18.2], [-17.628, -1.757, 18.206], [-15.06, -2.178, 18.253], [-18.534, 0.603, 18.245], [-20.215, -1.391, 18.194], [-21.93, -3.354, 18.199], [-19.35, -3.772, 18.226], [-22.841, -0.994, 18.252], [-24.51, -2.991, 18.206], [-23.656, -5.369, 18.244], [-13.621, -1.653, 20.417], [-14.512, 0.745, 20.417], [-16.217, -1.253, 20.417], [-17.921, -3.251, 20.417], [-17.108, 1.144, 20.417], [-18.813, -0.854, 20.417], [-20.517, -2.852, 20.417], [-22.222, -4.85, 20.417], [-21.408, -0.454, 20.417], [-23.113, -2.452, 20.417], [-24.817, -4.45, 20.417], [-25.708, -2.052, 20.417], [-13.35, -0.188, 22.545], [-14.241, 2.21, 22.545], [-15.946, 0.212, 22.545], [-17.65, -1.786, 22.545], [-15.055, -2.186, 22.545], [-18.542, 0.611, 22.545], [-20.246, -1.386, 22.545], [-21.951, -3.384, 22.545], [-19.355, -3.784, 22.545], [-22.842, -0.987, 22.545], [-24.546, -2.985, 22.545], [-23.655, -5.382, 22.545]]}, "structure_relaxed_by_DFT": {"cell_angstrom": [[-1.782, 4.795, 0.0], [-12.901, -4.795, 0.0], [0.0, 0.0, 28.045]], "elements": ["O", "O", "O", "O", "Li", "Li", "Ta", "Ta", "O", "O", "O", "O", "O", "O", "Li", "Li", "Ta", "Ta", "O", "O", "O", "O", "O", "O", "Li", "Li", "Ta", "Ta", "O", "O", "O", "O", "O", "O", "Li", "Li", "Ta", "Ta", "O", "O", "O", "O", "O", "O", "Li", "Li", "Ta", "Ta", "O", "O", "O", "O", "O", "O", "Li", "Li", "Ta", "Ta", "O", "O", "Ru", "Ru", "Ru", "Ru", "Ru", "Ru", "Ru", "Ru", "Ru", "Ru", "Ru", "Ru", "Ru", "Ru", "Ru", "Ru", "Ru", "Ru", "Ru", "Ru", "Ru", "Ru", "Ru", "Ru", "Ru", "Ru", "Ru", "Ru", "Ru", "Ru", "Ru", "Ru", "Ru", "Ru", "Ru", "Ru", "Ru", "Ru", "Ru", "Ru", "Ru", "Ru", "Ru", "Ru", "Ru", "Ru", "Ru", "Ru"], "positions_angstrom": [[-14.288, -0.324, 5.5], [-6.363, -1.895, 5.5], [-5.072, 1.772, 6.428], [-10.917, -2.257, 6.429], [-4.537, -1.643, 6.149], [-12.741, 0.679, 6.149], [-8.908, 1.935, 6.781], [-0.813, -0.092, 6.781], [-9.426, 0.166, 6.499], [-2.361, 0.91, 6.499], [-8.408, -1.944, 7.792], [-2.968, 3.173, 7.793], [-12.737, -3.861, 8.012], [-7.499, 1.798, 8.012], [-1.18, 2.362, 8.211], [-7.583, -0.162, 8.21], [-3.961, 1.321, 7.727], [-10.369, -1.19, 7.727], [-4.291, -0.567, 7.999], [-11.852, 0.025, 8.0], [-5.011, 1.967, 9.244], [-10.742, -2.364, 9.244], [-9.138, 0.026, 9.415], [-2.234, 1.204, 9.415], [-8.635, -3.21, 9.463], [-2.185, -0.812, 9.463], [-13.212, 0.546, 9.463], [-4.98, -1.851, 9.463], [-13.529, -1.327, 9.662], [-6.443, -0.639, 9.662], [-12.705, -3.64, 10.779], [-7.33, 1.651, 10.78], [-3.99, -0.811, 10.824], [-11.784, 0.405, 10.824], [-5.088, 0.812, 10.752], [-11.555, -1.541, 10.753], [-8.056, -0.262, 10.884], [-1.604, 2.13, 10.884], [-8.373, -2.152, 11.112], [-3.077, 3.354, 11.113], [-9.314, 0.304, 12.235], [-2.188, 0.879, 12.235], [-13.67, -1.581, 12.512], [-6.716, -0.538, 12.512], [-1.87, 4.792, 12.52], [-6.519, -2.452, 12.521], [-4.556, 3.777, 12.475], [-9.215, -3.437, 12.474], [-4.96, 1.816, 12.458], [-10.804, -2.219, 12.459], [-4.184, -0.615, 13.74], [-11.801, 0.131, 13.74], [-8.416, -2.464, 13.864], [-3.315, 3.563, 13.865], [-8.398, -0.573, 13.685], [-2.067, 2.143, 13.685], [-12.197, -1.872, 13.678], [-5.79, 0.644, 13.676], [-12.777, -3.647, 13.989], [-7.387, 1.61, 13.988], [-13.607, -1.62, 16.159], [-14.49, 0.778, 16.022], [-16.174, -1.251, 15.958], [-17.878, -3.233, 16.148], [-17.095, 1.15, 16.179], [-18.788, -0.829, 16.003], [-20.479, -2.86, 16.022], [-22.209, -4.843, 16.179], [-21.377, -0.468, 16.16], [-23.08, -2.423, 15.957], [-24.783, -4.451, 16.003], [-25.664, -2.035, 16.148], [-13.304, -0.17, 18.21], [-14.197, 2.229, 18.208], [-15.893, 0.215, 18.203], [-17.602, -1.764, 18.218], [-15.016, -2.176, 18.226], [-18.506, 0.628, 18.215], [-20.2, -1.368, 18.211], [-21.909, -3.35, 18.203], [-19.31, -3.767, 18.208], [-22.807, -0.967, 18.226], [-24.496, -2.968, 18.218], [-23.618, -5.369, 18.215], [-13.587, -1.638, 20.372], [-14.478, 0.759, 20.372], [-16.182, -1.239, 20.372], [-17.887, -3.237, 20.372], [-17.074, 1.159, 20.372], [-18.778, -0.839, 20.372], [-20.483, -2.837, 20.372], [-22.187, -4.835, 20.372], [-21.374, -0.44, 20.372], [-23.078, -2.438, 20.372], [-24.783, -4.436, 20.372], [-25.674, -2.038, 20.372], [-13.316, -0.173, 22.5], [-14.207, 2.224, 22.5], [-15.911, 0.226, 22.5], [-17.616, -1.772, 22.5], [-15.02, -2.171, 22.5], [-18.507, 0.626, 22.5], [-20.212, -1.372, 22.5], [-21.916, -3.37, 22.5], [-19.32, -3.77, 22.5], [-22.807, -0.972, 22.5], [-24.512, -2.97, 22.5], [-23.621, -5.368, 22.5]]}, "run_times": ["search of a film's placings with PET-MAD (108 atoms): 137 s on 16 vCPUs (AMD EPYC).", "r²SCAN+rVV10 relaxation of a slab, 5 runs (48 to 108 atoms): 60 to 262 s each on 16 vCPUs (AMD EPYC).", "r²SCAN+rVV10 levels of a slab (108 atoms): 71 s on 16 vCPUs (AMD EPYC)."]}